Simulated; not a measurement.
{"material": "amorphous Ti₈₅La₁₀Zr₅ oxide", "nominal_atomic_percent": {"La": 3.39, "O": 66.1, "Ti": 28.81, "Zr": 1.69}, "how_its_cells_were_made": "The learned potential PET-MAD-S 1.6 cooled 6 melts of about 100 atoms (starting temperature 2900 to 3100 K) at 64 to 69 K/ps, with its pressure corrected to DFT's, to 45% of their starting temperature, and then to 300 K in a few ps. VASP, in r²SCAN+rVV10 without spin, then relaxed each glass's atoms and volume at 0 K. Springs kept the hot anions from pairing. So fast a quench leaves more disorder than a real glass has, and the composition may really crystallise or unmix.", "cell": "Number 1 of 6. One cell's values scatter about the glass's.", "atoms_in_the_cell": {"La": 4, "O": 66, "Ti": 29, "Zr": 1}, "structure": {"method": "A learned potential's quench, last relaxed in r²SCAN+rVV10 by our DFT code.", "cubic_cell_side_angstrom": 10.706, "positions_angstrom": {"La": [[4.15, 1.27, 2.96], [7.87, 6.68, 0.86], [3.06, 7.57, 7.14], [1.71, 2.72, 9.7]], "O": [[7.68, 8.17, 8.14], [0.47, 8.64, 3.97], [6.32, 8.27, 10.49], [6.07, 2.88, 3.31], [6.62, 5.79, 9.47], [10.6, 3.78, 6.43], [9.92, 5.67, 4.68], [0.23, 1.96, 4.89], [3.99, 7.0, 9.42], [10.67, 1.48, 8.04], [6.08, 0.13, 1.36], [1.79, 4.21, 4.4], [7.55, 4.63, 1.97], [1.83, 0.52, 3.14], [2.52, 1.4, 0.84], [2.2, 5.42, 6.74], [0.41, 0.3, 10.08], [4.9, 9.0, 8.15], [10.61, 2.13, 1.04], [1.18, 9.32, 1.17], [5.91, 0.84, 9.42], [8.35, 2.13, 9.77], [9.23, 8.12, 6.12], [8.76, 8.64, 1.89], [3.27, 2.04, 5.11], [3.85, 4.3, 9.57], [0.64, 7.21, 7.59], [9.53, 0.11, 5.76], [9.18, 5.91, 7.36], [3.97, 9.9, 10.6], [4.73, 0.76, 7.17], [5.99, 3.13, 0.34], [4.95, 5.68, 0.97], [8.34, 10.54, 0.06], [7.03, 7.29, 4.9], [4.33, 7.39, 4.73], [9.72, 7.0, 9.91], [4.58, 4.49, 5.65], [3.71, 3.57, 2.34], [1.7, 10.47, 6.42], [9.98, 9.56, 8.26], [7.46, 10.26, 3.61], [0.19, 4.02, 2.62], [10.11, 10.66, 2.66], [8.87, 3.18, 3.82], [7.99, 0.43, 7.9], [7.24, 4.9, 5.46], [2.59, 2.85, 7.36], [5.37, 6.63, 7.13], [2.71, 0.7, 8.66], [5.46, 5.56, 3.43], [6.71, 9.71, 6.03], [6.0, 8.1, 2.51], [8.09, 1.77, 1.72], [0.58, 4.8, 9.06], [8.19, 2.58, 6.48], [6.07, 3.22, 8.08], [1.81, 4.6, 0.61], [10.54, 6.73, 1.71], [9.54, 4.58, 0.45], [1.82, 6.93, 10.65], [4.7, 9.99, 4.03], [6.16, 1.85, 5.55], [3.74, 8.14, 1.48], [2.73, 6.13, 2.67], [2.04, 8.97, 8.96]], "Ti": [[2.95, 3.89, 5.83], [9.87, 1.92, 6.46], [0.22, 5.76, 0.12], [1.04, 10.35, 8.4], [8.32, 9.65, 6.72], [6.19, 9.13, 4.31], [8.61, 6.42, 5.63], [6.55, 1.63, 7.29], [5.69, 4.2, 9.51], [4.36, 6.97, 2.92], [3.03, 1.2, 6.68], [7.24, 3.15, 4.8], [5.79, 4.23, 2.11], [9.25, 0.58, 9.41], [6.05, 7.5, 8.66], [2.18, 4.45, 2.52], [0.41, 5.32, 7.38], [9.63, 7.61, 8.19], [1.02, 0.68, 1.41], [7.0, 1.49, 0.15], [5.65, 6.03, 5.37], [4.47, 10.58, 8.91], [2.5, 8.61, 0.1], [10.57, 3.89, 4.45], [3.44, 5.78, 10.64], [8.35, 10.54, 2.11], [9.32, 3.29, 1.78], [5.38, 9.14, 1.02], [10.57, 8.45, 2.3]], "Zr": [[0.54, 10.58, 4.56]]}}, "density": {"method": "The volume that VASP's r²SCAN+rVV10 gave after the learned potential's quench.", "known_error": "It was 4% from the measured density (root mean square) in 45 oxide glasses and dense films.", "g_per_cm3": 4.18}, "thermal_conductivity": {"method": "Calculated by the harmonic theory of Allen and Feldman, in r²SCAN+rVV10 without spin, by our plane-wave PAW DFT code. That relaxed the cell's atoms again at its volume, to 0.003 eV/Å, and found its force constants by perturbation theory, at 500 eV and Γ. They were interpolated to 4×4×4 wavevectors, with the long-ranged forces of the Born charges. A mode's diffusivity sums its couplings to the others by the heat flux, and we gave that sum's delta function a Gaussian's standard deviation of 1.2 meV, which is four spacings of the lower half of the modes. The modes have Bose–Einstein statistics, and the structure is frozen at every temperature. Anharmonicity, the long free paths of sound waves, any electrons' heat and a film's interfaces are left out.", "known_error": "It usually reads low, and it failed its check on films. For about 55 bulk oxide glasses at room temperature, it gave a median 0.8 of the measured value, and 0.65 to 1.1 for eight in ten. About a quarter of those were measured as diffusivities, which we multiplied by our own heat capacities. For 19 oxide and nitride films the median was 0.8 too, but that range was 0.5 to 1.6, and it predicted the changes between one laboratory's films no better than assuming none. In–Zn and In–Ga–Zn oxides read 0.45 to 0.75, and no oxide of Hf or Zr could be checked. Other temperatures are nearly unchecked, and the cold values can be much lower still, as Si₃N₄'s was at 100 K.", "at_300_k_w_per_m_k": 1.04, "along_x_y_and_z_at_300_k_w_per_m_k": [0.988, 1.04, 1.1], "by_temperature_w_per_m_k": {"100 K": 0.484, "150 K": 0.696, "200 K": 0.851, "250 K": 0.962, "300 K": 1.04, "400 K": 1.14, "500 K": 1.2, "600 K": 1.23}}, "dielectric_response": {"method": "Perturbation theory in r²SCAN+rVV10 by our DFT code, on a shifted 2×2×2 mesh, with the ions' part from the harmonic modes at Γ. One soft mode can dominate that part in a cell.", "known_error": "These weren't themselves checked against measurements. In 356 oxide cells both constants were a median 2% above those of a method in VASP, whose static constant erred by about 25% against measured oxides. That one was 1.6 to 1.8 times too high for five of nine films with much La or Zr, and only 0.4 to 0.6 of the four highest measured constants, those of Nb₂O₅, SrTa₂O₆, LaLuO₃ and a bismuth borate.", "electronic_dielectric_constant": 5.1, "static_dielectric_constant": 29.1, "mean_born_charges_e": {"La": 4.56, "O": -2.62, "Ti": 5.15, "Zr": 5.75}}, "run_times": ["r²SCAN+rVV10 relaxation, perturbation theory with a field and Allen–Feldman sums in our DFT code (100 atoms): 544 s on 16 vCPUs (AMD EPYC)."]}